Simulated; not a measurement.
{"formula": "Cs2PbCl6", "space_group": "Fm-3m", "property": "Seebeck coefficient against doping and temperature", "of": {"carriers": "holes"}, "method": {"name": "Boltzmann equation at a constant relaxation time, on r²SCAN's bands with spin–orbit coupling and without rVV10", "program": "The DFT code and BoltzTraP2 26.3.1", "known_error": "In our only tests with gaps over 1 eV in r²SCAN, on three oxides and TiCoSb, whose gaps reach 2.2 eV, it fell short of all 14 measured coefficients, typically by a third."}, "notes": ["BoltzTraP2 interpolated the bands from 45 k-points that symmetry leaves distinct, and misses further points near the edges by about 2 meV.", "Each mass is that of one parabolic band with as many holes and the same conductivity or Seebeck coefficient.", "While one sign of carrier conducts, the coefficient depends on how the relaxation time changes with energy, and not on its length. The second set of values has scattering in proportion to the density of states, which in doped crystals missed measurements by more, nearly always falling short, and sometimes had the wrong sign.", "Doping only moves the Fermi level in the static crystal's bands, which is crude at 10²¹ per cm³. Phonon drag and polarons are left out, and whether the crystal can be so doped or so heated isn't calculated.", "The remaining notes are on the crystal's structure and ground state.", "The gap of a halide in r²SCAN+rVV10 is typically 25 to 35% too narrow, by our tests."], "caution": "Some of these results are doubtful; see the notes after them.", "structure": {"cell": {"a": 10.363}, "sites": [["Cs", "8c", 0.25, 0.25, 0.25], ["Pb", "4a", 0, 0, 0], ["Cl", "24e", 0.2454, 0, 0]], "relaxed_in": "r²SCAN+rVV10", "starting_structure": "a measured one from the Crystallography Open Database"}, "values": {"net_doping_per_cm3": [1e+18, 1e+19, 1e+20, 1e+21], "seebeck_coefficient_microvolt_per_K": {"300 K": [730, 532, 335, 147], "600 K": [802, 604, 406, 210], "900 K": [844, 648, 449, 253]}, "seebeck_coefficient_with_scattering_by_density_of_states_microvolt_per_K": {"300 K": [652, 455, 263, 102], "600 K": [756, 558, 361, 172], "900 K": [734, 611, 414, 220]}, "conductivity_over_relaxation_time_1e18_per_ohm_m_s": {"300 K": [0.011, 0.11, 1.1, 9.6], "600 K": [0.0077, 0.077, 0.76, 7.0], "900 K": [0.006, 0.06, 0.59, 5.6]}, "undoped_seebeck_coefficient_microvolt_per_K": {"900 K": -689}, "undoped_seebeck_coefficient_with_scattering_by_density_of_states_microvolt_per_K": {"900 K": -872}, "undoped_conductivity_over_relaxation_time_1e18_per_ohm_m_s": {"900 K": 0.00055}, "undoped_carriers_of_each_sign_per_cm3": {"900 K": 1.1e+16}, "fermi_level_below_the_valence_band_top_eV": {"300 K": [-0.15, -0.09, -0.03, 0.04], "600 K": [-0.37, -0.25, -0.13, 0.0], "900 K": [-0.61, -0.43, -0.25, -0.06]}, "conductivity_mass_in_electron_masses": {"300 K": [2.6, 2.6, 2.7, 2.9], "600 K": [3.7, 3.7, 3.7, 4.0], "900 K": [4.7, 4.7, 4.7, 5.0]}, "seebeck_mass_in_electron_masses": {"300 K": [6.2, 6.2, 6.2, 6.0], "600 K": [5.5, 5.5, 5.4, 5.3], "900 K": [5.1, 5.1, 5.1, 5.0]}, "highest_power_factor_over_relaxation_time_1e10_W_per_m_K2_s": {"300 K": 21, "600 K": 31, "900 K": 36}, "doping_at_that_power_factor_per_cm3": {"300 K": 7e+20, "600 K": 1e+21, "900 K": 1e+21}, "seebeck_coefficient_at_that_power_factor_microvolt_per_K": {"300 K": 171, "600 K": 210, "900 K": 253}, "gap_of_these_bands_eV": 1.62}, "ground_state": {"method": "r²SCAN+rVV10", "program": "dft", "energy_above_hull_meV_per_atom": 0, "magnetic_order": "none"}, "notes_on_the_results": {"notes": ["The bands have a gap of 1.62 eV, against a gap of 1.61 eV without spin–orbit coupling.", "Within 0.3 eV of their top, the valence bands have maxima at Γ (one valley, shared by 2 bands), at Γ (one valley, 0.07 eV lower) and at Γ (one valley, shared by 2 bands, 0.25 eV lower).", "At 900 K and light doping, the undoped crystal's own electrons and holes shrink the second set's values, which then hang on the gap.", "The undoped values hang on the gap, and the coefficient above all on the assumption that electrons and holes have the same relaxation time. At 900 K they hold only for a perfect crystal, since a real one's defects can outnumber so few carriers. At 900 K the coefficient can be tens of μV/K off, since the sums count no state over 18 kT from the Fermi level. At 300 and 600 K the gap is too wide for the sums to give them.", "The highest power factor is sought among the dopings of 10¹⁷ to 10²¹ per cm³ that give the coefficient the carriers' own sign, and leave the Fermi level within 0.5 eV of the gap. At 600 and 900 K it is still rising at one of those limits."]}, "run_times": {"this_property": ["r²SCAN single point, 2 runs (9 atoms): 6 s (4×4×4 k-mesh) and 6 s (5×5×5 k-mesh) on 4 vCPUs (AMD EPYC).", "r²SCAN single point with band energies, 2 runs (9 atoms, 4×4×4 k-mesh): 5 s (bands at 2 k-points) and 9 s (bands at 20 k-points) on 4 vCPUs (AMD EPYC).", "r²SCAN+SOC single point with band energies, 2 runs (9 atoms, 4×4×4 k-mesh): 7 s (bands at 10 k-points) and 15 s (bands at 56 k-points) on 16 vCPUs (AMD EPYC).", "r²SCAN+SOC single point with band energies (9 atoms, 4×4×4 k-mesh, bands at 7 k-points): 15 s on 4 vCPUs (AMD EPYC).", "BoltzTraP2, band interpolation and Boltzmann transport (9 atoms, 14 bands, 45 irreducible k-points): 4 s on 4 vCPUs (Intel Xeon).", "BoltzTraP2, band interpolation and search for valleys (9 atoms, 14 bands, 45 irreducible k-points): 3 s on 4 vCPUs (AMD EPYC).", "Together these used 9.1 vCPU-minutes."]}}